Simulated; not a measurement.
{"formula": "TeSeO4", "space_group": "Cc", "property": "Seebeck coefficient against doping and temperature", "of": {"carriers": "electrons"}, "method": {"name": "Boltzmann equation at a constant relaxation time, on HSE06's bands with spin–orbit coupling, as our own script fitted them to its levels and r²SCAN's", "program": "The DFT code and BoltzTraP2 26.3.1", "known_error": "In our only tests with gaps over 1 eV in r²SCAN, on three oxides and TiCoSb, whose gaps reach 2.2 eV, it fell short of all 14 measured coefficients, typically by a third."}, "notes": ["BoltzTraP2 interpolated the bands from 633 k-points that symmetry leaves distinct, and misses further points near the edges by about 2 meV.", "Each mass is that of one parabolic band with as many electrons and the same conductivity or Seebeck coefficient.", "While one sign of carrier conducts, the coefficient depends on how the relaxation time changes with energy, and not on its length. The second set of values has scattering in proportion to the density of states, which in doped crystals missed measurements by more, nearly always falling short, and sometimes had the wrong sign.", "The highest power factor is sought among the dopings of 10¹⁷ to 10²¹ per cm³ that give the coefficient the carriers' own sign, and leave the Fermi level within 0.5 eV of the gap.", "Doping only moves the Fermi level in the static crystal's bands, which is crude at 10²¹ per cm³. Phonon drag and polarons are left out, and whether the crystal can be so doped or so heated isn't calculated.", "The remaining notes are on the crystal's structure and ground state.", "The gap in r²SCAN is typically 20 to 30% too narrow, by our tests.", "With spin–orbit coupling a gap in r²SCAN is usually too narrow, so it needn't be nearer the real one than the gap without."], "caution": "Some of these results are doubtful; see the notes after them.", "structure": {"cell": {"a": 8.078, "b": 12.558, "c": 4.461, "beta": 123.4}, "sites": [["Te", "4a", 0, 0.1107, 0], ["Se", "4a", 0.0015, 0.3777, 0.2584], ["O", "4a", 0.1882, 0.3902, 0.1808], ["O", "4a", 0.3147, 0.1068, 0.3124], ["O", "4a", 0.4979, 0.4528, 0.885], ["O", "4a", 0.4988, 0.2544, 0.8238]], "relaxed_in": "r²SCAN", "starting_structure": "a measured one from the Crystallography Open Database"}, "values": {"net_doping_per_cm3": [1e+18, 1e+19, 1e+20, 1e+21], "seebeck_coefficient_microvolt_per_K": {"300 K": [-592, -394, -200, -47], "600 K": [-665, -466, -270, -91], "900 K": [-706, -508, -310, -123]}, "seebeck_coefficient_with_scattering_by_density_of_states_microvolt_per_K": {"300 K": [-560, -364, -177, -28], "600 K": [-637, -439, -243, -61], "900 K": [-674, -476, -279, -88]}, "seebeck_coefficient_by_axis_microvolt_per_K": {"best conducting": {"300 K": [-596, -398, -204, -48], "600 K": [-667, -469, -272, -92], "900 K": [-708, -510, -312, -124]}, "second": {"300 K": [-561, -363, -169, -37], "600 K": [-634, -435, -240, -77], "900 K": [-681, -482, -286, -111]}, "third": {"300 K": [-596, -400, -218, -41], "600 K": [-678, -480, -283, -88], "900 K": [-713, -515, -316, -122]}}, "conductivity_over_relaxation_time_1e18_per_ohm_m_s": {"300 K": [0.039, 0.39, 3.9, 37], "600 K": [0.038, 0.38, 3.8, 36], "900 K": [0.036, 0.36, 3.6, 33]}, "conductivity_over_relaxation_time_by_axis_1e18_per_ohm_m_s": {"best conducting": {"300 K": [0.1, 1.0, 10, 100], "600 K": [0.1, 1.0, 10, 97], "900 K": [0.098, 0.98, 9.8, 91]}, "second": {"300 K": [0.014, 0.13, 1.2, 7.3], "600 K": [0.01, 0.1, 0.97, 7.0], "900 K": [0.0085, 0.085, 0.82, 6.5]}, "third": {"300 K": [0.0025, 0.025, 0.24, 3.0], "600 K": [0.0027, 0.027, 0.27, 2.8], "900 K": [0.0027, 0.027, 0.27, 2.6]}}, "fermi_level_above_the_conduction_band_bottom_eV": {"300 K": [-0.12, -0.06, 0.01, 0.18], "600 K": [-0.28, -0.16, -0.03, 0.17], "900 K": [-0.46, -0.29, -0.1, 0.15]}, "conductivity_mass_in_electron_masses": {"300 K": [0.72, 0.72, 0.72, 0.76], "600 K": [0.74, 0.74, 0.74, 0.79], "900 K": [0.77, 0.77, 0.78, 0.84]}, "seebeck_mass_in_electron_masses": {"300 K": [2.1, 2.1, 2.1, 1.6], "600 K": [1.9, 1.9, 1.9, 1.6], "900 K": [1.7, 1.7, 1.7, 1.5]}, "highest_power_factor_over_relaxation_time_1e10_W_per_m_K2_s": {"300 K": 17, "600 K": 36, "900 K": 54}, "doping_at_that_power_factor_per_cm3": {"300 K": 2e+20, "600 K": 4e+20, "900 K": 6e+20}, "seebeck_coefficient_at_that_power_factor_microvolt_per_K": {"300 K": -155, "600 K": -159, "900 K": -167}, "gap_of_these_bands_eV": 4.04}, "ground_state": {"method": "r²SCAN", "program": "dft", "energy_above_hull_meV_per_atom": 0, "magnetic_order": "none"}, "notes_on_the_results": {"notes": ["The bands are r²SCAN's, corrected by a fit to HSE06's own levels at 44 k-points. Near the edges the fit misses a point that is left out of it by about 4 meV, on average.", "The bands have a gap of 4.04 eV, against a gap of 3.28 eV in r²SCAN with spin–orbit coupling.", "Within 0.3 eV of their bottom, the conduction bands have minima at a point near k = (0.13, 0.47, 0.37) (2 valleys, with one spin), at a point near k = (0.13, 0.46, 0.37) (2 valleys, with one spin) and at a point near k = (0, 0.47, 0.5) (2 valleys, with one spin, 0.30 eV higher). Here k is in the reciprocal axes of the conventional cell. Valleys with a barrier of under 15 meV between them count as one. Where the coupling parts the spins, a valley that is named for a point may lie beside it.", "The values without an axis are for grains of all orientations side by side. In so low a symmetry the axes are the conductivity's principal ones, which are found anew at each doping and temperature. It can conduct under 5% as well along the third as it does at best, so the coefficient there is of little use.", "The remaining notes are on the crystal's structure and ground state.", "The crystal's structure is within 0.1 Å of space group Ima2.", "The crystal's relaxation began in space group P1 with 12 atoms in the primitive cell, and ended within 0.03 Å of the higher symmetry of space group Cc."]}, "run_times": {"this_property": ["r²SCAN+SOC single point with band energies, 8 runs (12 atoms, 45 k-points): from 19 s (bands at 14 k-points) to 96 s (bands at 106 k-points) on 16 vCPUs (AMD EPYC), summing to 7.5 min.", "Gaussian-process model of a hybrid's correction to the bands, 3 runs: 4 to 5 s each on 4 vCPUs (AMD EPYC), summing to 13 s.", "HSE06+SOC single point with band energies, 2 runs (12 atoms, 24 k-points, light settings): 4.6 min (bands at 12 k-points) and 7.4 min (bands at 18 k-points) on 16 vCPUs (AMD EPYC).", "BoltzTraP2, band interpolation and Boltzmann transport (12 atoms, 12 bands, 633 irreducible k-points): 14 s on 4 vCPUs (AMD EPYC).", "BoltzTraP2, band interpolation and search for valleys (12 atoms, 12 bands, 633 irreducible k-points): 9 s on 4 vCPUs (AMD EPYC).", "Together these used 5.2 vCPU-hours."]}}